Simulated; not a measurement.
{"formula": "Pr2AuP3", "space_group": "Pnma", "property": "surface energy and work function", "of": {"face": "(1 0 1)", "termination": "half a plane of P, with P at 0.41 Å beneath it as cut"}, "method": {"name": "r²SCAN on a slab", "program": "our DFT code", "known_error": "In our r²SCAN tests, work functions were 0.2 eV too low on average and up to 0.7 (37 faces of 16 crystals), and five elements' mean surface energies within 21% of measurement; compounds' are untested."}, "notes": ["The surface stress is rough: in our test on one face of a metal, it went from 0.8 to 1.9 N/m with the mesh and the thickness.", "The cut leaves half of one plane on each side, and a face that ends in a whole plane can have very different values.", "The cut breaks 15.7 Pr–P (2.96 to 3.12 Å) and 2.6 P–P (2.19 Å) bonds per nm², besides 2.6 Au–P (3.00 Å) contacts, for the two new faces together.", "The slab is bare and stoichiometric. A learned potential (PET-OMat) chose its cut and starting positions, from which r²SCAN relaxed it. A reconstruction may have been missed, and no other thickness was tried.", "The values leave out spin–orbit coupling.", "The remaining notes are on the crystal's structure and ground state.", "Pr is calculated as trivalent, with its 4f electrons held in the core, so their moment and levels are left out. Its PAW file is pslibrary's, regenerated with an added f projector that was set by agreement with VASP.", "The ground state's values with spin–orbit coupling are our DFT code's without it, plus the changes that VASP finds in r²SCAN, since our DFT code can't add it with our PAW files that hold 4f electrons in the core."], "caution": "Some of these results are doubtful; see the notes after them.", "structure": {"cell": {"a": 7.793, "b": 4.217, "c": 16.391}, "sites": [["Pr", "4c", 0.0917, 0.25, 0.2064], ["Pr", "4c", 0.2356, 0.25, 0.4791], ["Au", "4c", -0.0034, 0.25, 0.6433], ["P", "4c", 0.036, 0.25, 0.9048], ["P", "4c", 0.2031, 0.25, 0.7975], ["P", "4c", 0.3857, 0.25, 0.0918]], "relaxed_in": "r²SCAN", "starting_structure": "a measured one from the Crystallography Open Database", "slab": {"atoms": 48, "thickness_A": 14.1, "surface_cell": {"a": 4.22, "b": 18.15, "gamma": 90.0}}}, "values": {"surface_energy_J_per_m2": 0.88, "work_function_eV": 4.87, "tensile_surface_stress_averaged_over_directions_N_per_m": 1.4, "outer_atoms_move_out_from_slab_middle_A": {"P": -0.28}}, "ground_state": {"method": "r²SCAN", "program": "our DFT code", "energy_above_hull_meV_per_atom": 40, "magnetic_order_without_4f_moments": "none"}, "notes_on_the_results": {"notes": ["Another cut of this face, which the learned potential puts about as low or lower, wasn't calculated to the end or failed a check."]}, "run_times": {"this_property": ["The learned potential PET-OMat, first guess at the structure, which DFT may not use (24 atoms): 12 s on 4 vCPUs (AMD EPYC).", "The learned potential PET-OMat, screening and relaxations of candidate slabs, 5 runs: from 59 s (at most 112 atoms, 1 face) to 6.9 min (at most 112 atoms, 13 faces) on 16 vCPUs, summing to 13 min.", "Our DFT code, r²SCAN relaxation in a fixed cell, 5 runs (cell with vacuum): from 43 s (24 atoms, 45 k-points, 8 steps) to 3.3 min (48 atoms, 27 k-points, 7 steps) on 16 vCPUs (Intel Xeon), summing to 7.5 min.", "Our DFT code, r²SCAN single point, 8 runs: from 32 s (24 atoms, 91 k-points, cell with vacuum) to 1.8 min (48 atoms, 52 k-points, cell with vacuum) on 16 vCPUs (Intel Xeon), summing to 8.6 min.", "Together these used 7.7 vCPU-hours.", "These runs were for 5 cuts of its faces together."]}}